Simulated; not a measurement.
{"formula": "GaAl7O12", "space_group": "R-3", "property": "surface energy and band edges", "of": {"face": "(0 0 0 1)", "termination": "GaAl3, with 12 O at 0.83 Å beneath it as cut"}, "method": {"name": "r²SCAN on a slab, with HSE06 for the band edges that are marked so", "program": "dft", "known_error": "In our tests on ten faces, ionisation energies were on average 0.4 eV off in HSE06 and 0.8 in r²SCAN, and up to 1.1 and 1.7 too low (MgO), and seven faces' affinities 0.3 and 0.4 eV off on average, and up to 0.9 and 1.2; the surface energy is untested."}, "notes": ["The band edges are the crystal's own, and leave out the face's states in the gap.", "The cut breaks 22.7 Al–O (1.97 to 1.99 Å) and 7.6 Ga–O (2.06 Å) bonds per nm², for the two new faces together.", "The slab is bare and stoichiometric. A learned potential (PET-OMat) chose its cut and starting positions, from which r²SCAN relaxed it, with its middle held. A reconstruction may have been missed.", "The remaining notes are on the crystal's structure and ground state.", "The gap in r²SCAN is typically 20 to 30% too narrow, by our tests."], "caution": "Some of these results are doubtful; see the notes after them.", "structure": {"cell": {"a": 9.575, "c": 13.056}, "sites": [["Ga", "6c", 0, 0, 0.1435], ["Al", "6c", 0, 0, 0.3511], ["Al", "18f", 0.0017, 0.5011, 0.1475], ["Al", "18f", 0.0024, 0.5004, 0.3514], ["O", "18f", 0.0005, 0.347, 0.7513], ["O", "18f", 0.0025, 0.1565, 0.2523], ["O", "18f", 0.0138, 0.179, 0.5833], ["O", "18f", 0.0139, 0.8276, 0.0815]], "relaxed_in": "r²SCAN", "starting_structure": "an ordered model of a disordered alloy, made by putting other elements into a structure from the Materials Project or the Crystallography Open Database and relaxing it with the learned potential PET-OMat", "slab": {"atoms": 200, "thickness_A": 21.8, "surface_cell": {"a": 9.58, "b": 9.58, "gamma": 120.0}}}, "values": {"surface_energy_J_per_m2": 1.7, "ionisation_energy_eV": 6.78, "electron_affinity_eV": 0.42, "ionisation_energy_hse06_eV": 7.5, "electron_affinity_hse06_eV": 0.09, "gap_at_face_eV": 5.11, "empty_surface_states_below_conduction_bottom_eV": 1.25, "tensile_surface_stress_averaged_over_directions_N_per_m": -3.8, "outer_atoms_move_out_from_slab_middle_A": {"Ga": -0.57, "Al": -0.72}}, "ground_state": {"method": "r²SCAN", "program": "dft", "energy_above_hull_meV_per_atom": 8, "magnetic_order": "none"}, "notes_on_the_results": {"notes": ["The gap is wider than any in our tests, so the band edges may be off by more than in those."]}, "run_times": {"this_property": ["The learned potential PET-OMat, first guess at the structure, which DFT may not use (40 atoms): 9 s on 4 vCPUs (AMD EPYC).", "The learned potential PET-OMat, screening and relaxations of candidate slabs, 4 runs: from 99 s (at most 128 atoms, 1 face) to 11 min (at most 200 atoms, 8 faces) on 16 vCPUs, summing to 18 min.", "r²SCAN relaxation in a fixed cell, 12 runs (cell with vacuum): from 20 s (80 atoms, 9 k-points, 5 steps) to 48 s (200 atoms, 4 k-points, 5 steps) on 16 vCPUs (AMD EPYC), summing to 6.4 min.", "r²SCAN single point, 19 runs: from 6 s (40 atoms, 54 k-points) to 48 s (200 atoms, 9 k-points, cell with vacuum) on 16 vCPUs (AMD EPYC), summing to 6.2 min.", "r²SCAN single point, 2 runs (40 atoms): 23 s (36 k-points) and 24 s (45 k-points) on 4 vCPUs (AMD EPYC).", "r²SCAN single point with band energies, 6 runs (9 k-points, cell with vacuum): from 52 s (120 atoms, bands at 17 k-points) to 70 s (200 atoms, bands at 6 k-points) on 16 vCPUs (AMD EPYC), summing to 5.8 min.", "r²SCAN single point with band energies (40 atoms, 3×3×3 k-mesh, bands at 1 k-point): 10 s on 4 vCPUs (AMD EPYC).", "HSE06 single point with band energies (40 atoms, 3×3×3 k-mesh, bands at 1 k-point): 32 s on 16 vCPUs (AMD EPYC).", "HSE06 single point, 6 runs (4 k-points, cell with vacuum): from 13 min (80 atoms) to 30 min (120 atoms) on 16 vCPUs (AMD EPYC), summing to 2.0 h.", "Together these used 41 vCPU-hours.", "These runs were for 6 cuts of its faces together."]}}